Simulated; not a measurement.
{"step": "cyclo[CCCH2CH2CHCHCH2CH]* → cyclo[CCCH2CH2CCHCH2CH]* + H*", "face": "Ru(0001)", "about": "Part of a network of reactions for the thermal atomic layer deposition of Ru on itself. The slab was cut from the crystal at rev-vdW-DF2's lattice (a = 2.711, c = 4.276 Å), and is 6.4 Å thick, with its lowest 50% of atoms held. In rev-vdW-DF2's tests of this slab with Cl, CO and an adatom, a finer k-mesh than the energies' moved an energy of adsorption by up to 0.01 eV (0.5%), a wider cell (where the site was the same) by 0.01 eV (0.6%), and more held layers by 0.07 eV (3.3%), where the percentages are of those energies' mean size.", "method": "Plane-wave PAW DFT in our DFT code. rev-vdW-DF2 made the structures and vibrations, from starts that learned potentials proposed, and r²SCAN+rVV10, optB88-vdW and RPBE are single points on those structures. optB88-vdW is close kin to rev-vdW-DF2, so their agreement shows little, and RPBE has no dispersion, so it binds large fragments too weakly. A star marks what is adsorbed. Each fragment is alone in its cell on a clean face, where a film that grows is crowded and rough. Energies are electronic, with no zero-point energy unless they say so. The slab is Ru64, with its lowest 32 atoms held, in a cell of 1.02 nm² by 22.5 Å, with a dipole correction. Its k-mesh is 2×2 shifted for structures and 3×3 shifted for energies, which are extrapolated from a Gaussian smearing of 0.2 eV. Each energy had a search for lower electronic states. rev-vdW-DF2's also tested for a magnet, and the other methods have spin only where it found one. Wavenumbers are with the slab held still, so by the reduced mass the stretch of a bond to one of its atoms is too low, by up to about half where that atom is much the lighter. Reactants and products are each at their lowest found, and apart, from runs that aren't among those timed here. Atoms count as bonded within 1.22 times the sum of their covalent radii plus 0.1 Å, and hollows of different stacking aren't told apart.", "search": "The learned potential PET-MAD began 18 scans and 40 guesses with the bonds half made, and refined the lowest, which it also tried at 24 other places. Another learned potential climbed from 32 copies of the lowest tops. DFT tried 1 of the lowest paths, and a lower one may exist. Moves between sites and conformers are taken to be faster than the step. One calculator jumped between all these structures, which is the likely cause of any warning on its trajectory's energy.", "known_errors": ["Against 15 barriers of small molecules on Ru, Rh, Ir and NiAl, derived from measurements (three are those of functionals that match molecular beams, one of them RPBE), the mean absolute error was 0.41 eV (46% of the mean size) in rev-vdW-DF2, 0.50 (55%) in r²SCAN+rVV10, 0.35 (39%) in optB88-vdW and 0.16 (18%) in RPBE. On average rev-vdW-DF2 put the 7 from the gas 0.56 eV (77%) too low, the 5 splittings on the surface 0.29 eV (31%) too low and the 3 recombinations 0.28 eV (22%) too high. In rev-vdW-DF2, 29 differences between them of over 0.2 eV (0.87 on average) were 58% off, and 86% had the right sign. So rev-vdW-DF2 missed our pass mark (0.2 eV and 25%, with differences under 50% off and 85% right in sign). RPBE met it. Trends between faces are barely tested. No measured case had a halogen, a precursor or a large ligand, or was on Mo or a silicide.", "A random 162 steps were searched again on PET-MAD alone, about three times as hard and from another seed. In rev-vdW-DF2 its top was over 0.1 eV lower (about 14% of a typical barrier) in 24, and that much higher in 11. Only 10 of the lower ones were converged saddles that lead to the products, and those were at most 0.5 eV lower.", "As a test of the program alone, VASP made r²SCAN+rVV10 single points on the same structures for 1099 steps of smaller fragments without spin. Its barriers differed from our DFT code's by a mean 0.004 eV (0.6% of their mean size), and by at most 0.03."], "outcome": "The top is a saddle that was converged on DFT's forces, with a negative curvature along its mode. DFT relaxations from its two sides gave the structures before and after it. Those could stop at 0.05 eV/Å, so either may be a shelf and no true minimum.", "top_above_the_reactants_eV": {"rev-vdW-DF2": 0.31, "r²SCAN+rVV10": 0.32, "optB88-vdW": 0.34, "RPBE": 0.37, "range": "0.06 eV, 18% of their mean size (0.03 eV without RPBE)"}, "reaction_energy_eV": {"rev-vdW-DF2": -0.15, "r²SCAN+rVV10": -0.15, "optB88-vdW": -0.11, "RPBE": -0.08, "range": "0.07 eV, 57% of their mean size (0.04 eV without RPBE)", "signs": "agree"}, "rates": {"about": "By transition-state theory, at kT/h over the highest in free energy of the top and the two sides, with no tunnelling, diffusion or count of equivalent paths. Where two fragments meet, a constant is per site, and is to be multiplied by both coverages. The adsorbate's atoms vibrate harmonically on a rigid slab, with imaginary modes and those under 50 cm⁻¹ raised to that, which understates the entropy of what is loosely bound.", "°C": [200, 300, 400], "forward": {"rev-vdW-DF2_zero_point_change_to_the_top_eV": -0.13, "rev-vdW-DF2_prefactor_over_the_top_at_300_°C_per_s": "8.6e+12", "log10_rate_constant_per_s": {"rev-vdW-DF2": [11.0, 11.4, 11.7], "r²SCAN+rVV10": [10.8, 11.3, 11.6], "optB88-vdW": [10.6, 11.1, 11.4], "RPBE": [10.3, 10.9, 11.2], "range": [0.7, 0.5, 0.5], "range_without_RPBE": [0.4, 0.3, 0.3]}}, "backward": {"rev-vdW-DF2_zero_point_change_to_the_top_eV": 0.01, "rev-vdW-DF2_prefactor_over_the_top_at_300_°C_per_s": "8.1e+12", "log10_rate_constant_per_s": {"rev-vdW-DF2": [7.9, 8.8, 9.5], "r²SCAN+rVV10": [7.7, 8.7, 9.3], "optB88-vdW": [8.0, 8.9, 9.5], "RPBE": [8.0, 8.9, 9.5], "range": [0.3, 0.2, 0.2], "range_without_RPBE": [0.3, 0.2, 0.2]}}}, "in_rev-vdW-DF2": {"apart": {"cyclo[CCCH2CH2CHCHCH2CH]*": "C to 3 Ru (×2); C to 2 Ru; H to 1 Ru; C to 1 Ru (×2)", "cyclo[CCCH2CH2CCHCH2CH]*": "C to 3 Ru (×2); C to 2 Ru; C to 1 Ru (×2)", "H*": "H to 3 Ru"}, "along_the_path": {"before": {"eV_against_the_top_on_the_structures_mesh": -0.31, "parting_C9–H10_Å": 1.17, "bonded": "C to 3 Ru (×2); C to 2 Ru; H to 1 Ru; C to 1 Ru (×2)"}, "top": {"eV_against_the_top_on_the_structures_mesh": 0.0, "parting_C9–H10_Å": 1.64, "bonded": "C to 3 Ru (×2); C to 2 Ru; H to 1 Ru; C to 1 Ru (×2)"}, "after": {"eV_against_the_top_on_the_structures_mesh": -0.5, "parting_C9–H10_Å": 2.88, "bonded": "C to 3 Ru (×2); C to 2 Ru; H to 3 Ru; C to 1 Ru (×2)"}}, "at_the_top": {"bonds_to_the_slab_Å": {"C1–Ru(s)": [2.05, 2.19, 2.22], "C2–Ru(s)": [2.11, 2.17, 2.37], "C9–Ru(s)": [2.13, 2.15], "H10–Ru(s)": [1.66], "C11–Ru(s)": [2.17], "C16–Ru(s)": [2.18]}, "own_bonds_Å": {"C1–C2": 1.45, "C2–C3": 1.53, "C3–C6": 1.55, "C6–C9": 1.54, "C9–C11": 1.49, "C11–C13": 1.53, "C1–C16": 1.44, "C13–C16": 1.52}, "bader_charge_e": -1.01, "bader_charges_e": {"C1": -0.39, "C2": -0.32, "C3": 0.06, "C6": 0.04, "C9": -0.24, "C11": -0.13, "C13": 0.05, "C16": -0.09}, "work_function_eV": {"clean": 5.3, "with_it": 4.34}, "d_band_centre_of_the_bonded_atoms_when_clean_eV": -1.46, "largest_move_of_a_slab_atom_Å": 0.14, "wavenumbers_cm-1": "769i 137 157 191 217 245 258 282 364 390 414 446 498 531 556 602 647 676 747 757 795 835 872 894 917 959 990 997 1042 1091 1148 1154 1167 1182 1233 1249 1264 1292 1340 1399 1405 1434 1852 2796 2809 2907 2909 2943 2950 2996 3007", "structure_Å": "C1 0.00 0.00 1.45; C2 -0.31 -1.40 1.60; C3 -0.95 -1.79 2.93; H4 -0.55 -1.16 3.74; H5 -0.76 -2.84 3.20; C6 -2.48 -1.57 2.77; H7 -2.93 -2.53 2.40; H8 -2.95 -1.37 3.75; C9 -2.84 -0.47 1.75; H10 -4.45 -0.75 1.73; C11 -2.77 0.98 2.09; H12 -3.70 1.35 2.55; C13 -1.55 1.48 2.85; H14 -1.53 1.01 3.87; H15 -1.66 2.56 3.03; C16 -0.22 1.23 2.17; H17 0.66 1.65 2.69; Ru(s) 1.35 -0.69 0.07; Ru(s) -0.12 1.72 0.05; Ru(s) -1.56 -0.67 0.07; Ru(s) -0.12 -2.94 0.09; Ru(s) -4.18 -0.68 0.09; Ru(s) -2.83 1.72 0.04"}}, "run_times": ["a search for a fragment's poses with the learned potential PET-MAD (81 atoms): 452 s on 16 vCPUs (AMD EPYC).", "a search for a step's saddles with the learned potential PET-MAD (81 atoms): 1,043 s on 16 vCPUs (Intel Xeon).", "rev-vdW-DF2 search for a saddle and its ends in our DFT code, with the learned potential PET-MAD choosing the steps (81 atoms): 375 s on 16 vCPUs (Intel Xeon).", "rev-vdW-DF2 relaxation of a slab in our DFT code (64 atoms): 29 s on 16 vCPUs (AMD EPYC).", "rev-vdW-DF2 single point on a slab in our DFT code, with a search for lower electronic states, 3 runs (64 to 81 atoms): 16 to 310 s each on 16 vCPUs (AMD EPYC).", "r²SCAN+rVV10 single point on a slab in our DFT code, with a search for lower electronic states, 2 runs (64 to 81 atoms): 130 to 518 s each on 16 vCPUs (AMD EPYC, Intel Xeon).", "optB88-vdW single point on a slab in our DFT code, with a search for lower electronic states, 2 runs (64 to 81 atoms): 32 to 55 s each on 16 vCPUs (AMD EPYC).", "RPBE single point on a slab in our DFT code, with a search for lower electronic states, 2 runs (64 to 81 atoms): 24 to 128 s each on 16 vCPUs (AMD EPYC, Intel Xeon).", "searches for saddles and their ends with a learned potential, and not DFT (81 atoms): 20 s on one shared H100.", "rev-vdW-DF2 force constants of an adsorbate by finite differences in our DFT code, 3 runs (81 atoms): 351 to 525 s each on 16 vCPUs (AMD EPYC)."]}